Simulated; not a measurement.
{"formula": "AgCrHfS4", "space_group": "Imma", "property": "surface energy and band edges", "of": {"face": "(1 1 0)", "termination": "half a plane of Ag, with S at 1.13 Å beneath it as cut"}, "method": {"name": "r²SCAN on a slab, with HSE06 for the band edges that are marked so", "program": "dft", "known_error": "Magnets with a gap are untested, and on ten faces of other crystals ionisation energies were on average 0.8 eV too low in r²SCAN and 0.4 eV off in HSE06, and up to 1.7 and 1.1 too low."}, "notes": ["The slab was started in the crystal's magnetic order, and no other was tried at the face.", "The moments are sizes, for each element's outermost atoms, however deep those lie. Each is within a sphere whose radius is about 0.4 of its atom's shortest bond, so a change in that bond at the face changes the value by that alone.", "The cut leaves half of one plane on each side, and a face that ends in a whole plane can have very different values.", "The cut breaks 3.7 Ag–S (2.46 to 2.50 Å), 3.7 Cr–S (2.44 Å) and 3.7 Hf–S (2.55 Å) bonds per nm², for the two new faces together.", "The slab's atoms weren't shaken in DFT, so any distortion that orders the orbitals at the face may have been missed. In our tests with a U on six faces whose ions have a choice of orbitals, shaking lowered two surface energies, by 12 and 23%.", "The slab is bare and stoichiometric. A learned potential (PET-OMat) chose its cut and starting positions, from which r²SCAN relaxed it, with its middle held. A reconstruction may have been missed.", "The values leave out spin–orbit coupling.", "The remaining notes are on the crystal's structure and ground state.", "r²SCAN can choose the wrong magnetic order, or give one to a crystal that really has none."], "caution": "Some of these results are doubtful; see the notes after them.", "structure": {"cell": {"a": 7.363, "b": 7.47, "c": 10.381}, "sites": [["Ag", "4e", 0, 0.25, 0.6371], ["Cr", "4c", 0.25, 0.25, 0.25], ["Hf", "4a", 0, 0, 0], ["S", "8h", 0, 0.0348, 0.2436], ["S", "8i", 0.2352, 0.25, 0.0132]], "relaxed_in": "r²SCAN", "starting_structure": "a calculated one from the Materials Project", "slab": {"atoms": 84, "thickness_A": 15.7, "surface_cell": {"a": 10.38, "b": 10.49, "gamma": 90.0}}}, "values": {"surface_energy_J_per_m2": 0.63, "ionisation_energy_eV": 5.64, "electron_affinity_eV": 4.58, "ionisation_energy_hse06_eV": 5.98, "electron_affinity_hse06_eV": 4.35, "gap_at_face_eV": 1.05, "tensile_surface_stress_averaged_over_directions_N_per_m": 0.4, "outer_atoms_move_out_from_slab_middle_A": {"Ag": -1.0}, "moment_within_spheres_of_topmost_atoms_μB": {"Cr": 2.71}, "their_moment_within_spheres_in_the_crystal_μB": {"Cr": 2.79}}, "ground_state": {"method": "r²SCAN", "program": "dft", "energy_above_hull_meV_per_atom": 3, "magnetic_order": "antiferromagnetic"}, "notes_on_the_results": {"notes": ["Relaxing moves Ag atoms by up to 1.0 Å, so the values are of a face that has rearranged, and may no longer end as it was cut.", "The remaining notes are on the crystal's structure and ground state.", "Learned potentials relaxed some other structures of this formula and put them higher, and DFT didn't calculate them, so one may still be lower.", "Without a U, the gap in r²SCAN of a compound with moments on an open d shell can be several times too narrow."]}, "run_times": {"this_property": ["The learned potential PET-OMat, first guess at the structure, which DFT may not use (28 atoms): 11 s on 4 vCPUs (AMD EPYC).", "The learned potential PET-OMat, screening and relaxations of candidate slabs, 4 runs: from 95 s (at most 96 atoms, 1 face) to 7.7 min (at most 168 atoms, 5 faces) on 16 vCPUs, summing to 16 min.", "r²SCAN single point, 14 runs (spin-polarised): from 8 s (28 atoms, 3×3×3 k-mesh) to 8.8 min (56 atoms, 224 k-points) on 16 vCPUs, summing to 31 min.", "r²SCAN single point, 4 runs (spin-polarised): from 83 s (28 atoms, 20 k-points) to 7.7 min (28 atoms, 72 k-points) on 4 vCPUs, summing to 15 min.", "r²SCAN relaxation in a fixed cell, 5 runs (spin-polarised, cell with vacuum): from 50 s (28 atoms, 9 k-points, 5 steps) to 11 min (84 atoms, 6 k-points, 6 steps) on 16 vCPUs (Intel Xeon), summing to 23 min.", "r²SCAN relaxation in a fixed cell (56 atoms, 4 k-points, spin-polarised, cell with vacuum, 5 steps): 6 s on one H100 GPU.", "r²SCAN single point with band energies, 3 runs (spin-polarised, cell with vacuum): from 3.0 min (56 atoms, 16 k-points, bands at 16 k-points) to 11 min (84 atoms, 4 k-points, bands at 14 k-points) on 16 vCPUs (Intel Xeon), summing to 23 min.", "r²SCAN single point with band energies (28 atoms, 18 k-points, bands at 1 k-point, spin-polarised): 61 s on 4 vCPUs (Intel Xeon).", "HSE06 single point with band energies (28 atoms, 18 k-points, bands at 2 k-points, spin-polarised): 2.0 min on 32 vCPUs (Intel Xeon).", "HSE06 single point, 3 runs (spin-polarised, cell with vacuum): from 4.7 min (28 atoms, 9 k-points) to 29 min (56 atoms, 6 k-points) on 16 vCPUs (Intel Xeon), summing to 42 min.", "Together these used 38 vCPU-hours and 6 s of an H100.", "These runs were for 4 cuts of its faces together."]}}